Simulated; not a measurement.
{"formula": "Rb2AgCrS4", "space_group": "Fddd", "property": "band gap", "method": {"name": "HSE06, without phonons or spin–orbit coupling", "program": "dft", "known_error": "In our tests on 44 magnetic insulators of 3d metals, HSE06 missed the measured gap, mostly an edge of absorption, by 0.7 eV on average, and was usually too wide."}, "notes": ["Whether the gap is direct is judged in the zone of the magnetic cell, which is twice as large as the crystal's primitive cell and folds its bands.", "HSE06 can open a false gap in a magnetic chalcogenide, pnictide or intermetallic compound of V, Cr, Fe, Co or Ni that is really a metal, or make a real gap far too wide: in one of our tests three times the measured one.", "The remaining notes are on the crystal's structure and ground state.", "r²SCAN+rVV10 can choose the wrong magnetic order, or give one to a crystal that really has none."], "caution": "The crystal's structure or ground state is in some doubt; see the notes after the results.", "values": {"band_gap_eV": 1.29, "gap_type": "indirect", "least_direct_gap_eV": 1.4}, "structure": {"origin_choice": 2, "cell": {"a": 5.888, "b": 13.019, "c": 22.726}, "sites": [["Rb", "16g", 0.125, 0.125, 0.4441], ["Ag", "8a", 0.125, 0.125, 0.125], ["Cr", "8b", 0.125, 0.125, 0.625], ["S", "32h", 0.077, 0.2772, 0.9301]], "relaxed_in": "r²SCAN+rVV10", "starting_structure": "a calculated one, made by putting other elements into a structure from the Materials Project or the Crystallography Open Database and relaxing it with the learned potential PET-OMat"}, "ground_state": {"method": "r²SCAN+rVV10", "program": "dft", "energy_above_hull_meV_per_atom": 70, "band_gap_eV": 0.15, "magnetic_order": "antiferromagnetic", "kind_of_order_is_decided_in_this_method": false}, "notes_on_the_results": {"notes": ["The remaining notes are on the crystal's structure and ground state.", "The magnetic order is undecided, since the lowest states are too close to rank with confidence.", "Calculated moments can open a gap as narrow as this crystal's in one that is really a metal, as r²SCAN's do in TaSe₂, though a real gap may also be wider."]}, "run_times": {"this_property": ["HSE06 single point with band energies (32 atoms, 10 k-points, bands at 6 k-points, spin-polarised): 76 s on 32 vCPUs (Intel Xeon)."]}}